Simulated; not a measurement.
{"formula": "Hf2TiNi2Rh2As4", "space_group": "Pm", "property": "relaxed structure and formation energy", "method": {"name": "r²SCAN", "program": "dft", "known_error": "On compounds other than oxides and halides in our tests, it missed measured formation enthalpies by 0.06 eV per atom and volumes by 1.6% on average. Its competing phases and elements may have used any of our builds. Put on one zero, their energies agreed within 0.13 meV per atom in nine of ten, but about one magnetic run in fifty ended in another state."}, "notes": ["A learned potential took the relaxation's first steps, and DFT finished it. No distortion of lower symmetry was looked for, except any that an order of spins or orbitals brings, so the crystal may be unstable against one.", "The values with spin–orbit coupling rest on a further run, with no atom moved. All the others leave it out.", "The hull is built from a list of measured and predicted phases of these elements, in the same method. Most of those were relaxed by a learned potential and then loosely by DFT, which in a few left the potential's cell as it was.", "In our tests the cohesive energies of 22 transition metals missed by 0.4 eV per atom on average, and a compound carries its elements' errors in proportion.", "The states at the Fermi level are averaged over about 0.1 eV.", "A label such as Hf1 counts that element's sites, in the structure's order.", "Our list of phases has no other structure of this formula, so none was compared."], "structure": {"cell": {"a": 6.339, "b": 3.802, "c": 7.333, "beta": 89.87}, "sites": [["Hf", "1a", 0, 0, 0], ["Hf", "1b", 0.074, 0.5, 0.6284], ["Ti", "1a", 0.5188, 0, 0.1371], ["Ni", "1a", 0.916, 0, 0.3691], ["Ni", "1b", 0.1727, 0.5, 0.2585], ["Rh", "1a", 0.3758, 0, 0.7476], ["Rh", "1b", 0.7077, 0.5, 0.8884], ["As", "1a", 0.2982, 0, 0.4213], ["As", "1a", 0.7598, 0, 0.6678], ["As", "1b", 0.3091, 0.5, 0.9569], ["As", "1b", 0.7829, 0.5, 0.2264]], "relaxed_in": "r²SCAN", "before_relaxation": {"source": "a calculated one from the Open Quantum Materials Database", "space_group": "Pm", "cell": {"a": 6.352, "b": 3.822, "c": 7.397, "beta": 90.01}, "sites": [["Hf", "1a", 0, 0, 0], ["Hf", "1b", 0.0775, 0.5, 0.6277], ["Ti", "1a", 0.518, 0, 0.1329], ["Ni", "1a", 0.9169, 0, 0.3691], ["Ni", "1b", 0.1744, 0.5, 0.2578], ["Rh", "1a", 0.3783, 0, 0.7461], ["Rh", "1b", 0.7086, 0.5, 0.8866], ["As", "1a", 0.3037, 0, 0.4205], ["As", "1a", 0.7628, 0, 0.6676], ["As", "1b", 0.3089, 0.5, 0.9554], ["As", "1b", 0.7801, 0.5, 0.2259]]}}, "values": {"formation_energy_eV_per_atom": -0.833, "energy_above_hull_meV_per_atom": 48, "cohesive_energy_eV_per_atom": 5.29, "band_gap_eV": 0.0, "states_at_fermi_level_per_eV_per_atom": 0.59, "unenhanced_sommerfeld_coefficient_mJ_per_K2_per_mol_of_atoms": 1.4, "density_g_per_cm3": 9.66, "volume_Å3_per_atom": 16.07, "magnetic_order": "none", "formation_energy_with_spin_orbit_eV_per_atom": -0.832, "band_gap_with_spin_orbit_eV": 0.0, "states_at_fermi_level_with_spin_orbit_per_eV_per_atom": 0.59, "dimensions_of_bonding": 3, "is_polar": true, "nearest_neighbours_Å": {"Ni–As": 2.33, "Rh–As": 2.44, "Ti–As": 2.51, "Hf–As": 2.75}, "neighbours": {"Hf1": "5 As (2 at 2.75, 2 at 2.87 and 1 at 2.88 Å), 3 Ni (1 at 2.76 and 2 at 2.90 Å), 3 Rh (2 at 2.78 and 1 at 3.01 Å), 2 Ti at 3.21 and 3.44 Å and 2 Hf at 3.35 Å [1 more As at 3.63 Å]", "Hf2": "5 As (2 at 2.77, 2 at 2.82 and 1 at 2.84 Å), 3 Ni (1 at 2.78 and 2 at 2.87 Å), 3 Rh (2 at 2.84 and 1 at 3.00 Å) and 2 Hf at 3.35 Å [1 more As at 3.48 Å]", "Ti": "5 As (1 at 2.51, 2 at 2.62 and 2 at 2.67 Å), 3 Rh (2 at 2.89 and 1 at 3.00 Å), 3 Ni (2 at 3.03 and 1 at 3.04 Å) and 2 Hf at 3.21 and 3.44 Å", "Ni1": "4 As (2 at 2.33, 1 at 2.40 and 1 at 2.45 Å), 2 Ni at 2.63 Å, 3 Hf (1 at 2.76 and 2 at 2.87 Å) and 1 Ti at 3.04 Å [NiAs₄ tetrahedron, angles 105 to 115°]", "Ni2": "4 As (1 at 2.37, 2 at 2.38 and 1 at 2.48 Å), 2 Ni at 2.63 Å, 3 Hf (1 at 2.78 and 2 at 2.90 Å) and 2 Ti at 3.03 Å [NiAs₄ tetrahedron, angles 106 to 112°]", "Rh1": "4 As (1 at 2.44, 2 at 2.48 and 1 at 2.50 Å), 3 Hf (2 at 2.84 and 1 at 3.01 Å), 1 Ti at 3.00 Å and 2 Rh at 3.02 Å", "Rh2": "4 As (3 at 2.52 and 1 at 2.57 Å), 3 Hf (2 at 2.78 and 1 at 3.00 Å), 2 Ti at 2.89 Å and 2 Rh at 3.02 Å", "As1": "3 Ni (2 at 2.38 and 1 at 2.45 Å), 1 Rh at 2.44 Å, 1 Ti at 2.51 Å and 2 Hf at 2.82 Å", "As2": "1 Ni at 2.40 Å, 3 Rh (1 at 2.50 and 2 at 2.52 Å) and 3 Hf (2 at 2.77 and 1 at 2.88 Å)", "As3": "1 Ni at 2.37 Å, 3 Rh (2 at 2.48 and 1 at 2.57 Å), 2 Ti at 2.67 Å and 3 Hf (2 at 2.75 and 1 at 2.84 Å)", "As4": "3 Ni (2 at 2.33 and 1 at 2.48 Å), 1 Rh at 2.52 Å, 2 Ti at 2.62 Å and 2 Hf at 2.87 Å"}, "shortest_distances_of_other_pairs_Å": {"Ti–Ti": 3.8}, "lowest_mixture_of_other_formulas": [{"formula": "HfRhAs", "space_group": "F-43m", "share_of_atoms": 0.468, "formation_energy_eV_per_atom": -1.073, "structure_is_from": "Alexandria"}, {"formula": "Ti3Ni4As4", "space_group": "Pm", "share_of_atoms": 0.333, "formation_energy_eV_per_atom": -0.76, "structure_is_from": "OQMD"}, {"formula": "Hf3Ni7As4", "space_group": "C2/m", "share_of_atoms": 0.121, "formation_energy_eV_per_atom": -0.669, "structure_is_by_analogy": true}, {"formula": "RhAs2", "space_group": "P2_1/c", "share_of_atoms": 0.078, "formation_energy_eV_per_atom": -0.568, "structure_is_from": "the Materials Project"}], "energy_above_that_mixture_meV_per_atom": 48}, "notes_on_the_results": {"notes": ["Through its 5 As, Hf1 shares edges with 4 Hf, 2 Ti, 3 Ni and 3 Rh, and corners with 4 Ti, 3 Ni and 5 Rh. Through its 5 As, Hf2 shares edges with 4 Hf, 3 Ni and 3 Rh, and corners with 4 Ti, 3 Ni and 5 Rh. Through its 5 As, Ti shares edges with 2 Hf, 2 Ti, 3 Ni and 3 Rh, and corners with 8 Hf, 5 Ni and 3 Rh. Through its 4 As, Ni1 shares edges with 3 Hf, 1 Ti and 2 Ni, and corners with 3 Hf, 3 Ti, 2 Ni (Ni–As–Ni 109°) and 6 Rh. Through its 4 As, Ni2 shares edges with 3 Hf, 2 Ti and 2 Ni, and corners with 3 Hf, 2 Ti, 2 Ni (Ni–As–Ni 106°) and 6 Rh. Through its 4 As, Rh1 shares edges with 3 Hf, 1 Ti and 2 Rh, and corners with 5 Hf, 3 Ti, 6 Ni and 2 Rh (Rh–As–Rh 100°). Through its 4 As, Rh2 shares edges with 3 Hf, 2 Ti and 2 Rh, and corners with 5 Hf, 6 Ni and 2 Rh (Rh–As–Rh 98°).", "The formation energy is relative to hcp Hf, ω-Ti (lower in r²SCAN than its usual form), ferromagnetic fcc Ni, fcc Rh and black As (not its usual form).", "No lower state came from starting with parallel or opposed spins."]}, "run_times": {"relaxation_and_ground_state": ["The learned potential PET-OMat, first guess at the structure, which DFT may not use (11 atoms): 6 s on 4 vCPUs (AMD EPYC).", "r²SCAN single point, 4 runs (11 atoms): from 21 s (180 k-points, light settings) to 33 s (48 k-points, spin-polarised) on 4 vCPUs (AMD EPYC), summing to 1.9 min.", "r²SCAN single point, 8 runs: from 15 s (11 atoms, 192 k-points, spin-polarised, light settings) to 50 s (22 atoms, 96 k-points, spin-polarised, light settings) on 16 vCPUs (AMD EPYC), summing to 4.3 min.", "r²SCAN relaxation (11 atoms, 216 k-points, 6 steps): 27 s on 16 vCPUs (AMD EPYC).", "r²SCAN single point with band energies (11 atoms, 240 k-points, bands at 371 k-points): 35 s on 16 vCPUs (AMD EPYC).", "r²SCAN single point with density of states (11 atoms, 96 k-points, 768-point k-mesh for the density of states): 20 s on 16 vCPUs (AMD EPYC).", "r²SCAN+SOC single point with density of states (11 atoms, 96 k-points, 768-point k-mesh for the density of states): 2.4 min on 16 vCPUs (Intel Xeon).", "Together these used 2.3 vCPU-hours."]}}